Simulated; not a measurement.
{"formula": "MnSe", "space_group": "P6_3mc", "property": "core-level binding energy in X-ray photoemission", "of": {"line": "Mn 2p3/2"}, "method": {"name": "HSE06 without the valence electrons' spin–orbit coupling, with a core electron taken out of one atom in a supercell of 32 atoms, and the valence electrons relaxed (ΔSCF)", "program": "dft", "known_error": "In our tests without moments, this calculation in HSE06 put 15 measured lines of elements past Ti too low by 0.4 to 2.8 eV, so only differences between one element's crystals should be set against measurements."}, "notes": ["The spins were started in the crystal's antiferromagnetic order. The calculated moment on Mn, if it is real, would split the line into a multiplet. The hole's spin is lined up with it in the cheaper way, and only that one energy is given. Whether the hole leaves its atom in the same spin state isn't checked.", "Counted from the valence band's top, an energy tells as much of that top as of the atom's charge, and a spectrum that is counted from the Fermi level would lie higher.", "The energies are the calculation's own, with no measured line to set their scale. In the supercell, the DFT code's search for a lower state of the electrons was off. Satellites, vibrations and surfaces are left out.", "The remaining notes are on the crystal's structure and ground state.", "r²SCAN can choose the wrong magnetic order, or give one to a crystal that really has none."], "caution": "The crystal's structure or ground state is in some doubt; see the notes after the results.", "values": {"binding_energy_from_the_valence_band_top_eV": 637.88, "counted_from": "the valence band's top"}, "structure": {"cell": {"a": 4.133, "c": 6.767}, "sites": [["Mn", "2b", "1/3", "2/3", 0], ["Se", "2b", "1/3", "2/3", 0.3746]], "relaxed_in": "r²SCAN", "starting_structure": "a measured one from the Crystallography Open Database"}, "ground_state": {"method": "r²SCAN", "program": "dft", "energy_above_hull_meV_per_atom": 0, "magnetic_order": "antiferromagnetic"}, "notes_on_the_results": {"notes": ["The same calculation in plain r²SCAN gives 641.64 eV. Part of that difference is the core's own, and alike in all of the element's crystals.", "The hole leaves the supercell charged. The DFT code adds 0.38 eV for its periodic images, with the electrons' permittivity of 5.8 to 6.0 that it gives in PBEsol+U.", "The remaining notes are on the crystal's structure and ground state.", "In its magnetic order, a distortion strains the crystal by up to 0.5%, which is averaged out in the structure that is given.", "Without a U, the gap in r²SCAN of a compound with moments on an open d shell can be several times too narrow."]}, "run_times": {"this_property": ["HSE06 single point (8 atoms, 36 k-points, spin-polarised): 20 s on 16 vCPUs (AMD EPYC).", "PBEsol+U DFPT permittivity and Born charges with their ground state (8 atoms, 90 k-points, further k-points of its own for the field's response, spin-polarised): 31 s on 16 vCPUs (AMD EPYC).", "pydefect, image-charge correction: 2 s on 4 vCPUs (AMD EPYC).", "HSE06 ΔSCF core-level binding energy from a ground state and a core-hole run (32 atoms, 9 k-points, spin-polarised): 20 min on 32 vCPUs (AMD EPYC).", "r²SCAN single point (8 atoms, 36 k-points, spin-polarised): 8 s on 4 vCPUs (AMD EPYC).", "r²SCAN ΔSCF core-level binding energy from a ground state and a core-hole run (32 atoms, 9 k-points, spin-polarised): 2.1 min on 16 vCPUs (AMD EPYC).", "Together these used 11 vCPU-hours."]}}